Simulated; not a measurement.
{"formula": "Cr2RhPt", "space_group": "I-4m2", "property": "plasma frequency and Fermi velocity", "method": {"name": "r²SCAN", "program": "The DFT code and BoltzTraP2 26.3.1", "known_error": "In our tests on 28 metals, its plasma frequencies missed the measured ones by 13% in the median and were mostly too high, most of all in the magnets Fe and FeSn, at 1.7 and 2.6 times the measured."}, "notes": ["BoltzTraP2 interpolated the bands from 320 irreducible k-points. The sums over the Fermi surface are at 300 K, without spin–orbit coupling. The plasma frequency is Drude's, unscreened. All electrons are taken to have one mean free path λ, which isn't calculated. Correlations that make electrons heavier are left out.", "These are the figures of the magnetic order that is given, and can change much with that order.", "The remaining notes are on the crystal's structure and ground state.", "r²SCAN puts the magnetic metals Cr, Fe and Co too low in energy beside many of their compounds, so one that has been made can seem unstable, most of all where that element is among its competing phases.", "A non-collinear magnetic order, of which none was calculated, may be lower.", "r²SCAN can give a metal moments that are too large, or that the real one lacks, and can choose the wrong order.", "r²SCAN's large moments on Cr made several metals' volumes over 5% too large in our tests."], "caution": "The crystal's structure or ground state is in some doubt; see the notes after the results.", "structure": {"cell": {"a": 3.762, "c": 7.939}, "sites": [["Cr", "2a", 0, 0, 0], ["Cr", "2c", 0, 0.5, 0.25], ["Rh", "2b", 0, 0, 0.5], ["Pt", "2d", 0, 0.5, 0.75]], "relaxed_in": "r²SCAN", "starting_structure": "a calculated one from the Alexandria database"}, "values": {"plasma_frequency_eV": 3.31, "rms_fermi_velocity_1e5_m_per_s": 2.36, "resistivity_times_mean_free_path_1e-16_ohm_m2": 12.0, "lowest_plasma_frequency_eV": 2.29, "highest_plasma_frequency_eV": 3.71, "resistivity_times_mean_free_path_along_best_axis_1e-16_ohm_m2": 9.82, "resistivity_times_mean_free_path_along_worst_axis_1e-16_ohm_m2": 21.2}, "ground_state": {"method": "r²SCAN", "program": "dft", "energy_above_hull_meV_per_atom": 112, "magnetic_order": "antiferromagnetic"}, "notes_on_the_results": {"notes": ["The plasma frequency is 3.71 eV in the ab plane and 2.29 along c, with a root mean square of 3.31. On their own k-mesh, these sums have 1.06 states per eV and atom at the Fermi level.", "The resistivity times λ is 9.82 × 10⁻¹⁶ Ω m² in the ab plane and 21.2 along c, with a harmonic mean of 12.0.", "The remaining notes are on the crystal's structure and ground state.", "In its magnetic order, a distortion strains the crystal by up to 1.0% and shifts atoms by up to 0.05 Å, which is averaged out in the structure that is given."]}, "run_times": {"this_property": ["r²SCAN single point with band energies, 3 runs (8 atoms, 1,944 k-points, spin-polarised): from 40 s to 67 s (both of those: bands at 320 k-points) on 16 vCPUs (Intel Xeon), summing to 2.8 min.", "BoltzTraP2, band interpolation and Boltzmann transport, 2 runs (8 atoms, 20 bands): 7 s (125 irreducible k-points) and 8 s (320 irreducible k-points) on 4 vCPUs (Intel Xeon).", "Together these used 46 vCPU-minutes."]}}